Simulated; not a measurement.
{"film": "amorphous InGaZnO₄ of low density (5.24 g/cm³)", "defect": "one H in an oxygen vacancy", "method": "Plane-wave PAW DFT in VASP 6.6.1, with the potentials In_d, Ga_d_GW, Zn, O and H, at 450 eV, in a periodic amorphous cell of about 72 metal atoms, made self-consistent at the one k-point (¼, ¼, ¼). Each run begins with a rough one in PBEsol, which in a charged cell gives a BRMIX warning, as it starts from neutral atoms. Every run is a single point at a structure that r²SCAN relaxed in our DFT code, in a cell that a learned potential had quenched. A defect's structure is a minimum from a search about one site. It needn't be the lowest there, nor its charge the stable one. The cell has one defect for about 100 O, and a uniform background cancels any charge. Its O are matched to the perfect film's by the least movement, which also names any vacant site, and a distance from the defect is from the nearest of that site and its H. r²SCAN and LAK are meta-GGAs, and HSE06 is a screened hybrid. A quadrupole coupling, as NMR sees it, is C_Q = eQV_zz/h, where V_zz is the largest principal value in size of the electric field gradient at the nucleus, with the atoms at rest and no spin. η is that tensor's asymmetry, from 0 to 1, and near 1 the sign of C_Q means little. Q is 2.85783 for ²H, −25.58 for ¹⁷O, 772 for ¹¹⁵In, 107 for ⁷¹Ga and 122 for ⁶⁷Zn, in mb (Pyykkö, Mol. Phys. 116, 1328, 2018), the last good to 8%. The cores are frozen, so their polarisation is left out. The atoms described are any H, any hydroxyl's O, the nearest metal to any H on metal and, where electrons are trapped, the nearby metal or pair of metals whose spheres gain most s electrons in r²SCAN. Beside an H, those must also match the metals that hold the electrons in our DFT code. If that leaves no O or no metal, the most changed one is added, which is that within 4 Å whose 1s level the defect moves most, up or down. In, Ga and Zn count as bonded to O within 2.65, 2.35 and 2.5 Å, and to H within 2.45, 2.2 and 2.25, and H to O within 1.3.", "film's_making": "The film is modelled by 8 cubic, periodic and stoichiometric cells of 168 atoms, with no surface and no hydrogen of their own. A learned potential cooled each from a melt, at 10 K/ps from 1,900 to 700 K, in a swollen box that it then released, which left it less dense, with wider voids. r²SCAN relaxed the cells to zero pressure, though a cube keeps a shear stress of about 1 GPa, and aged them: it put a vacancy (neutral, and +2) or a proton at each O, or a hydride beside each metal atom, relaxed, undid that and relaxed again, and kept any form that was over 0.04 eV lower with no O–O or metal–metal bond. A wider search can still find lower ones. A sputtered or ALD film isn't made so, and its structure may differ.", "known_errors": "Against PySCF's r²SCAN with all electrons in 11 small molecules, the gradients at In, Ga and Zn were on average 10 to 12% too small with the usual potentials, and 2 to 4% with semicore ones, which free the next s and p shells. With either they were about 4% too small at O, and 3% too large at H. In four cells of amorphous InGaZnO₄, semicore potentials raised In's by 10%, Ga's by 9% and Zn's by 4%. No value here is corrected for that. In five defects' cells with the usual potentials, a cutoff of 600 eV or four k-points moved an element's in r²SCAN by under 1% on average. No larger cell was tried, and no second code has repeated a film.", "lab_check": "Against seven measured couplings of Zn, Ga and O in crystalline oxides and hydroxides, r²SCAN's median miss was 20%, which misses our bar of 15%, LAK's 20% and HSE06's 18%. r²SCAN's were 20 to 26% too small at three Ga, 43% at the one Zn, and up to 17% too large at three O. With semicore potentials, which we tried afterwards, its median miss was 18%. We found none at In or H, or in a film.", "series": "Quadrupole couplings: single H atoms in oxygen vacancies in amorphous InGaZnO₄ of low density (5.24 g/cm³)", "cell": {"name": "cell 3, site 144", "atoms_with_no_defect": "In24 Ga24 Zn24 O96", "side_Å": 13.47, "film's_density_g/cm³": 5.24}, "charge": "+1", "hydrogen_is": "H on metal", "metals_about_the_vacant_site_in_the_perfect_film": "In2Zn2", "atoms_within_4_Å_of_the_defect_or_described_below,_by_their_numbers_in_this_cell,_xyz_in_Å": "the vacant site: 0.15 0.55 -0.43; H 167: 0.00 0.00 0.00; Zn 54: -1.49 0.15 -0.70; In 20: 0.40 -0.02 1.79; O 162: 1.58 1.73 -1.44; Zn 59: 0.70 2.92 -0.29; O 85: -1.47 0.58 -2.52; In 19: 0.42 1.34 -3.13; O 96: 0.29 2.46 1.68; O 147: 1.79 -1.58 1.74; O 119: -2.71 1.39 0.20; O 128: -2.76 -1.34 -0.06; O 114: -1.24 -0.84 2.75; O 131: -1.18 3.63 -0.70; O 164: 1.99 0.78 2.92; Zn 65: -2.48 -1.99 1.84; O 103: 3.06 -0.25 -2.90", "about_this_form": ["The film doesn't go back once this defect is undone, so its changes include a lasting rearrangement."], "nuclei": [{"nucleus": "²H of atom 167", "is": "an H on metal", "neighbours_(and_how_many_O_each_metal_has)": "Zn at 1.65 Å (3 O), In at 1.83 Å (4 O); nearest O at 2.75 and 2.96 Å", "C_Q_MHz": {"r²SCAN": 0.073, "LAK": 0.075, "HSE06": 0.075}, "η": {"r²SCAN": 0.26, "LAK": 0.26, "HSE06": 0.26}}, {"nucleus": "¹⁷O of atom 147", "is": "the most changed O within 4 Å", "neighbours_(and_how_many_O_each_metal_has)": "Ga at 1.86 Å (4 O), Ga at 1.92 Å (5 O), In at 2.09 Å (4 O)", "from_the_defect_Å": 2.96, "in_the_perfect_film": "Ga at 2.02 Å (5 O), Ga at 2.08 Å (4 O), In at 2.14 Å (4 O), In at 2.24 Å (5 O)", "moved_from_there_Å": 0.74, "in_the_perfect_film_in_r²SCAN": {"C_Q_MHz": -3.12, "η": 0.52}, "C_Q_MHz": {"r²SCAN": 4.8, "LAK": 4.36, "HSE06": 5.05}, "η": {"r²SCAN": 0.61, "LAK": 0.58, "HSE06": 0.61}}, {"nucleus": "⁶⁷Zn of atom 54", "is": "the nearest metal to an H on metal", "neighbours": "O at 1.87, 1.96 and 2.06 Å; H at 1.65 Å; nearest metal Ga at 2.76 Å", "from_the_defect_Å": 1.65, "in_the_perfect_film": "O at 1.87, 1.95 and 1.96 Å; nearest metal Ga at 3.10 Å", "moved_from_there_Å": 1.0, "in_the_perfect_film_in_r²SCAN": {"C_Q_MHz": 46.3, "η": 0.45}, "C_Q_MHz": {"r²SCAN": 18.6, "LAK": 18.9, "HSE06": 19.1}, "η": {"r²SCAN": 0.83, "LAK": 0.81, "HSE06": 0.87}}], "other_atoms_within_4_Å": {"columns": "the atom (and its neighbours), its distance from the defect in Å, C_Q in MHz in the perfect film in r²SCAN, the same here in r²SCAN, LAK and HSE06, and η here in r²SCAN", "rows": ["In 20 (4 O and 1 H, was 5 O) 1.83 -194 -166 -164 -177 0.85", "O 162 (In2Zn, was In3Zn) 2.11 1.14 5.66 5.26 5.83 0.25", "Zn 59 (4 O, was 5 O) 2.44 23.7 -26.1 -26.4 -27.4 0.65", "O 85 (InGaZn, was GaZn2) 2.64 5.04 4.44 4.11 4.62 0.72", "In 19 (5 O, was 4 O) 2.82 -297 233 228 247 0.93", "O 96 (In2GaZn) 2.86 2.89 2.56 2.44 2.68 0.84", "O 119 (Ga2Zn) 3.05 3.85 3.77 3.45 3.97 0.78", "O 128 (GaZn3, was GaZn2) 3.07 4.42 -1.69 -1.57 -1.75 0.78", "O 114 (InZn3) 3.14 4.03 3.11 2.87 3.24 0.88", "O 131 (InGa2Zn) 3.37 1.03 -0.83 -0.78 -0.88 0.67", "O 164 (InGa2, was InGa2Zn) 3.62 2.23 3.82 3.48 4.07 0.42", "Zn 65 (4 O) 3.67 41.4 37.1 37.9 37.9 0.76", "O 103 (InGaZn) 3.90 5.81 5.26 4.91 5.38 0.90"]}, "run_times": ["r²SCAN ground state, with core levels and field gradients, in VASP, 2 runs (168 atoms): 925 to 2,339 s each on 16 vCPUs (Intel Xeon).", "LAK ground state, with core levels and field gradients, in VASP (168 atoms): 723 s on 16 vCPUs (AMD EPYC).", "HSE06 ground state, with core levels and field gradients, in VASP (168 atoms): 3,400 s on 16 vCPUs (Intel Xeon)."]}